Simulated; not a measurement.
{"formula": "CrNb2Te4", "space_group": "C2/m", "property": "band gap", "method": {"name": "HSE06, without phonons or spin–orbit coupling", "program": "dft", "known_error": "In our tests HSE06 left no gap in two magnets that are measured to have one of about 1 eV or more."}, "notes": ["The calculation keeps the crystal's symmetry, so it could miss a gap that needs orbitals or charges to order, or atoms to pair.", "The remaining notes are on the crystal's structure and ground state.", "r²SCAN can give a metal moments that are too large, or that the real one lacks, and can choose the wrong order."], "values": {"band_gap_eV": 0.0}, "structure": {"cell": {"a": 14.862, "b": 3.741, "c": 6.822, "beta": 115.45}, "sites": [["Cr", "2a", 0, 0, 0], ["Nb", "4i", 0.2558, 0, 0.3279], ["Te", "4i", 0.1007, 0, 0.4479], ["Te", "4i", 0.36, 0, 0.0205]], "relaxed_in": "r²SCAN", "starting_structure": "a calculated one from the Alexandria database"}, "ground_state": {"method": "r²SCAN", "program": "dft", "energy_above_hull_meV_per_atom": 15, "band_gap_eV": 0.0, "band_gap_with_spin_orbit_eV": 0.0, "magnetic_order": "antiferromagnetic"}, "run_times": {"this_property": ["HSE06 single point with band energies (14 atoms, 48 k-points, bands at 13 k-points, spin-polarised): 96 s on 16 vCPUs (AMD EPYC).", "HSE06 single point with band energies (14 atoms, 48 k-points, bands at 13 k-points, spin-polarised): 70 s on 32 vCPUs (AMD EPYC).", "PBEsol+U single point, 4 runs (14 atoms, 12 k-points, spin-polarised): 10 to 12 s each on 4 vCPUs (AMD EPYC), summing to 45 s.", "PBEsol+U search for the lowest filling of the orbitals (14 atoms, 12 k-points, spin-polarised, light settings): 1.9 min on 4 vCPUs (AMD EPYC).", "Together these used 74 vCPU-minutes."]}}